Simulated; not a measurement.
{"formula": "Y2Sc4S9", "space_group": "P-3c1", "property": "elastic stiffness", "method": {"name": "r²SCAN, from the stresses under strains of about 1% with the atoms relaxed, at 0 K", "program": "dft", "known_error": "In our tests of r²SCAN on semiconductors and insulators without moments, the bulk modulus was typically 6% from the measured one (167 crystals), and the shear modulus 4%, mostly too high (57)."}, "notes": ["The constants are the independent ones, in Voigt's notation, with x along a and y in the plane of a and b.", "The first three moduli are a polycrystal's, as Hill's means of Reuss's and Voigt's bounds, and they give the sound speeds and the Debye temperature. The hydrostatic bulk modulus is a single crystal's, in the limit of zero pressure. The minimum conductivity is Cahill's estimate of what vibrations alone would carry in the same solid fully disordered, at high temperature, and isn't the crystal's.", "An elastically stable crystal can still have unstable vibrations.", "The remaining notes are on the crystal's structure and ground state.", "The gap in r²SCAN is typically 20 to 30% too narrow, by our tests."], "values": {"bulk_modulus_GPa": 82.5, "shear_modulus_GPa": 33.9, "young_modulus_GPa": 89.6, "poisson_ratio": 0.32, "elastically_stable": true, "elastic_constants_GPa": {"C11": 126, "C12": 67.5, "C13": 58.7, "C33": 122, "C44": 40.3, "C14": -3.7}, "density_g_per_cm3": 3.17, "hydrostatic_bulk_modulus_GPa": 82.4, "bulk_modulus_bounds_GPa": [82.4, 82.6], "shear_modulus_bounds_GPa": [33.4, 34.5], "universal_anisotropy_index": 0.16, "bulk_over_shear_modulus": 2.43, "young_moduli_along_x_y_z_GPa": [81.0, 81.0, 86.1], "linear_compressibilities_along_x_y_z_per_TPa": [3.79, 3.79, 4.56], "longitudinal_sound_speed_km_per_s": 6.34, "transverse_sound_speed_km_per_s": 3.27, "mean_sound_speed_km_per_s": 3.66, "debye_temperature_K": 386, "minimum_lattice_thermal_conductivity_W_per_m_K": 0.9}, "structure": {"cell": {"a": 6.603, "c": 17.906}, "sites": [["Y", "4c", 0, 0, 0.1485], ["Sc", "4d", "1/3", "2/3", 0.0118], ["Sc", "4d", "1/3", "2/3", 0.3191], ["S", "6f", 0.318, 0, 0.25], ["S", "12g", 0.0241, 0.3773, 0.9172]], "relaxed_in": "r²SCAN", "starting_structure": "a calculated one from the Alexandria database"}, "ground_state": {"method": "r²SCAN", "program": "dft", "energy_above_hull_meV_per_atom": 52, "magnetic_order": "none"}, "run_times": {"this_property": ["r²SCAN relaxation in a fixed cell for the elastic constants, 5 runs (30 atoms, 36 k-points): from 12 s (3 steps) to 47 s (4 steps) on 16 vCPUs, summing to 2.4 min."]}}